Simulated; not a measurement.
{"formula": "ScIrSi", "space_group": "Pnma", "property": "Seebeck coefficient against doping and temperature", "of": {"carriers": "holes"}, "method": {"name": "Boltzmann equation at a constant relaxation time, on r²SCAN's bands with spin–orbit coupling", "program": "The DFT code and BoltzTraP2 26.3.1", "known_error": "In our tests on six undoped semimetals at 300 K, it had the wrong sign in four, and missed the measured coefficients by 9 to 177 μV/K. In later tests with the DFT code on ScAs and WSi₂, whose bands overlap by over 1 eV, it had the right signs, and missed their small coefficients by up to 7 μV/K. Our only test on a doped crystal whose bands overlap by over 0.1 eV in r²SCAN was Cu₃SbSe₄, which is really a semiconductor, and there it missed measured coefficients by up to 340 μV/K."}, "notes": ["BoltzTraP2 interpolated the bands from 710 k-points that symmetry leaves distinct, and misses further points near the edges by about 2 meV.", "Each mass is that of one parabolic band with as many holes and the same conductivity or Seebeck coefficient. Those are of the holes alone, and count the undoped crystal's own among them.", "The values without an axis are for grains of all orientations side by side.", "While one sign of carrier conducts, the coefficient depends on how the relaxation time changes with energy, and not on its length. The second set of values has scattering in proportion to the density of states, which in doped crystals missed measurements by more, nearly always falling short, and sometimes had the wrong sign. Among undoped semimetals it had the measured sign in CoSi, NbP, NbAs, TaAs and ScAs, but on r²SCAN's bands not in Fe₂VAl.", "Doping only moves the Fermi level in the static crystal's bands, which is crude at 10²¹ per cm³. Phonon drag and polarons are left out, and whether the crystal can be so doped or so heated isn't calculated."], "caution": "Some of these results are doubtful; see the notes after them.", "values": {"net_doping_per_cm3": [1e+18, 1e+19, 1e+20, 1e+21], "seebeck_coefficient_microvolt_per_K": {"300 K": [-7, -7, -6, -1], "600 K": [-10, -10, -9, 0], "900 K": [-11, -11, -10, 0]}, "seebeck_coefficient_with_scattering_by_density_of_states_microvolt_per_K": {"300 K": [1, 1, 1, 6], "600 K": [-3, -3, -2, 3], "900 K": [-8, -8, -7, -4]}, "seebeck_coefficient_by_axis_microvolt_per_K": {"a": {"300 K": [-42, -42, -43, -44], "600 K": [-73, -73, -73, -75], "900 K": [-88, -88, -89, -89]}, "b": {"300 K": [-16, -16, -16, -10], "600 K": [-25, -25, -24, -11], "900 K": [-24, -24, -22, -5]}, "c": {"300 K": [19, 19, 18, 17], "600 K": [36, 36, 35, 30], "900 K": [41, 41, 41, 35]}}, "conductivity_over_relaxation_time_1e18_per_ohm_m_s": {"300 K": [64, 64, 64, 62], "600 K": [66, 66, 66, 64], "900 K": [69, 69, 69, 68]}, "conductivity_over_relaxation_time_by_axis_1e18_per_ohm_m_s": {"a": {"300 K": [38, 38, 37, 26], "600 K": [40, 40, 39, 29], "900 K": [43, 43, 42, 33]}, "b": {"300 K": [73, 73, 72, 65], "600 K": [76, 76, 75, 69], "900 K": [81, 81, 81, 77]}, "c": {"300 K": [81, 81, 82, 95], "600 K": [81, 82, 83, 95], "900 K": [82, 82, 83, 93]}}, "undoped_seebeck_coefficient_microvolt_per_K": {"300 K": -7, "600 K": -10, "900 K": -11}, "undoped_seebeck_coefficient_with_scattering_by_density_of_states_microvolt_per_K": {"300 K": 1, "600 K": -3, "900 K": -8}, "undoped_seebeck_coefficient_by_axis_microvolt_per_K": {"a": {"300 K": -42, "600 K": -73, "900 K": -88}, "b": {"300 K": -16, "600 K": -25, "900 K": -24}, "c": {"300 K": 19, "600 K": 36, "900 K": 41}}, "undoped_conductivity_over_relaxation_time_1e18_per_ohm_m_s": {"300 K": 64, "600 K": 66, "900 K": 69}, "undoped_conductivity_over_relaxation_time_by_axis_1e18_per_ohm_m_s": {"a": {"300 K": 38, "600 K": 40, "900 K": 43}, "b": {"300 K": 73, "600 K": 76, "900 K": 81}, "c": {"300 K": 81, "600 K": 81, "900 K": 82}}, "undoped_carriers_of_each_sign_per_cm3": {"300 K": 1e+21, "600 K": 1.1e+21, "900 K": 1.3e+21}, "fermi_level_below_the_valence_band_top_eV": {"300 K": [0.23, 0.23, 0.24, 0.3], "600 K": [0.23, 0.24, 0.24, 0.3], "900 K": [0.24, 0.24, 0.24, 0.3]}, "conductivity_mass_in_electron_masses": {"300 K": [0.87, 0.87, 0.88, 1.0], "600 K": [0.93, 0.93, 0.94, 1.0], "900 K": [1.0, 1.0, 1.0, 1.2]}, "seebeck_mass_in_electron_masses": {"300 K": [1.2, 1.2, 1.2, 1.3], "600 K": [1.2, 1.2, 1.2, 1.3], "900 K": [1.3, 1.3, 1.3, 1.3]}, "overlap_of_these_bands_eV": 0.44}, "structure": {"cell": {"a": 6.473, "b": 4.058, "c": 7.268}, "sites": [["Sc", "4c", 0.0096, 0.25, 0.1866], ["Ir", "4c", 0.1601, 0.25, 0.5602], ["Si", "4c", 0.2904, 0.25, 0.8797]], "relaxed_in": "r²SCAN", "starting_structure": "a calculated one from the Materials Project"}, "ground_state": {"method": "r²SCAN", "program": "dft", "energy_above_hull_meV_per_atom": 0, "magnetic_order": "none"}, "notes_on_the_results": {"notes": ["The undoped crystal's own electrons and holes change the coefficient by 10 μV/K or more up to 10²¹ per cm³ at 300 K, up to 10²¹ at 600 K and up to 10²¹ at 900 K, and the second set's often at heavier doping and lower temperature too. Those values, of which some even have their sign reversed, hang on the overlap, and on giving electrons and holes the same relaxation time. HSE06 gives these bands no gap.", "The bands have an overlap of 0.44 eV, against an overlap of 0.49 eV without spin–orbit coupling. A narrow gap or an overlap can change much with the method, and these results with it.", "Within 0.3 eV of their top, the valence bands have maxima at a point near k = (0, 0.06, 0) (2 valleys) and at the zone-boundary point k = (0.5, 0, 0) (one valley, shared by 2 bands, 0.02 eV lower). Here k is in the reciprocal axes of the conventional cell. Valleys with a barrier of under 15 meV between them count as one.", "If the real crystal has a gap, even HSE06 may leave it too narrow or closed, since the structure was relaxed without one, which can move the bonds that set it.", "The undoped values hang on the overlap, and the coefficient above all on the assumption that electrons and holes have the same relaxation time. At 300 K the two sets disagree even in its sign, so the bands alone don't settle it.", "No doping that was calculated gives the coefficient the carriers' own sign, so they have no power factor."]}, "run_times": {"this_property": ["r²SCAN+SOC single point with band energies, 5 runs (12 atoms, 280 k-points): from 33 s (bands at 52 k-points) to 69 s (bands at 261 k-points) on 16 vCPUs (AMD EPYC), summing to 4.0 min.", "BoltzTraP2, band interpolation and Boltzmann transport (12 atoms, 12 bands, 710 irreducible k-points): 22 s on 4 vCPUs (Intel Xeon).", "BoltzTraP2, band interpolation and search for valleys (12 atoms, 12 bands, 710 irreducible k-points): 16 s on 4 vCPUs (Intel Xeon).", "Together these used 67 vCPU-minutes."]}}